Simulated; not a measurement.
{"formula": "MnAgAu6", "space_group": "Amm2", "property": "Mössbauer parameters", "of": {"nucleus": "197Au"}, "method": {"name": "r²SCAN", "program": "dft", "known_error": "Those of linear gold(I) were 11 to 38% too small, and those of square-planar gold(III) up to 1.9 mm/s off, most of all where the measured one is near zero. These runs use the DFT code's usual PAW data, as the ground state did."}, "notes": ["The hyperfine field rests on the calculated magnetic order, leaves out its orbital and dipolar parts, which can be as large, and isn't given as a value. It has hardly been tested at this nucleus, and may be several times off.", "Spin–orbit coupling is left out, which can move the gradients at and beside Au. In our tests it moved some heavy elements' by next to nothing, and Bi's in Bi₂Se₃ by over half.", "The gradients are those of the magnetic state, whose order, uneven filling of the orbitals or slight distortion can give a site a gradient or an asymmetry that the structure's symmetry forbids.", "The remaining notes are on the crystal's structure and ground state.", "r²SCAN can give a metal moments that are too large, or that the real one lacks, and can choose the wrong order."], "caution": "Some of these results are doubtful; see the notes after them.", "structure": {"cell": {"a": 4.748, "b": 5.866, "c": 9.952}, "sites": [["Mn", "2a", 0, 0, 0], ["Ag", "2a", 0, 0, 0.5003], ["Au", "2b", 0.5, 0, 0.1658], ["Au", "2b", 0.5, 0, 0.6674], ["Au", "4d", 0, 0.2502, 0.7509], ["Au", "4e", 0.5, 0.2472, 0.9194]], "relaxed_in": "r²SCAN", "starting_structure": "a calculated one from the Alexandria database"}, "values": {"sites": {"Au1": {"isomer_shift_mm_per_s": null, "quadrupole_splitting_mm_per_s": 0.61, "Vzz_1e21_V_per_m2": 5.63, "asymmetry": 0.36, "Vzz_axis": "along a", "contact_hyperfine_field_T": null}, "Au2": {"isomer_shift_mm_per_s": null, "quadrupole_splitting_mm_per_s": 0.38, "Vzz_1e21_V_per_m2": 3.54, "asymmetry": 0.14, "Vzz_axis": "along a", "contact_hyperfine_field_T": null}, "Au3": {"isomer_shift_mm_per_s": null, "quadrupole_splitting_mm_per_s": 0.98, "Vzz_1e21_V_per_m2": 9.11, "asymmetry": 0.26, "Vzz_axis": "at 16° to its shortest bond (to Mn)", "contact_hyperfine_field_T": null}, "Au4": {"isomer_shift_mm_per_s": null, "quadrupole_splitting_mm_per_s": 0.9, "Vzz_1e21_V_per_m2": 8.01, "asymmetry": 0.58, "Vzz_axis": "along a", "contact_hyperfine_field_T": null}}}, "ground_state": {"method": "r²SCAN", "program": "dft", "energy_above_hull_meV_per_atom": 59, "magnetic_order": "antiferromagnetic"}, "notes_on_the_results": {"notes": ["The parameters are for atoms at rest. Velocities are for the γ ray of 77.3 keV. The splitting has the sign of eQVzz, for the ground level's tabulated quadrupole moment Q of +547 mb (Stone, IAEA, INDC(NDS)-0833, 2021). A site's number counts its element's sites in the structure's order.", "At Au1 the isomer shift comes out as −0.08 mm/s.", "At Au1, a coarser mesh of k-points changes the quadrupole splitting by 0.04 mm/s.", "At Au1 the calculation gives a contact hyperfine field of size 49.5 T.", "At Au2 the isomer shift comes out as −1.07 mm/s.", "At Au2, a coarser mesh of k-points changes the quadrupole splitting by 0.04 mm/s.", "At Au2 the calculation gives a contact hyperfine field of size 12.1 T.", "At Au3 the isomer shift comes out as +0.76 mm/s.", "At Au3 the calculation gives a contact hyperfine field of size 0.6 T.", "At Au4 the isomer shift comes out as +0.46 mm/s.", "At Au4 the calculation gives a contact hyperfine field of size 61.9 T.", "By Löwdin's projections in the DFT code, Au1's d orbitals hold 9.76 electrons, and dxy + dx²−y² − (dxz + dyz)/2 − dz² is +0.01, with z along the axis of Vzz; Au3's d orbitals hold 9.77 electrons, and dxy + dx²−y² − (dxz + dyz)/2 − dz² is +0.02, with z along the axis of Vzz; Au4's d orbitals hold 9.76 electrons, and dxy + dx²−y² − (dxz + dyz)/2 − dz² is +0.01, with z along the axis of Vzz. These counts move charge from anions to cations, so they compare only between sites with like neighbours, and to about 0.03 electron. A positive imbalance makes Vzz more positive, but uneven p orbitals, which aren't counted, often outweigh it.", "The isomer shift is against a source in Pt, from the density at the nucleus by a straight line that is fitted to the measured shifts of 12 sites. It misses those by nearly a fifth of their range, so the shift isn't given as a value."]}, "run_times": {"this_property": ["r²SCAN single point with electric field gradients (16 atoms, 700 k-points, spin-polarised): 3.0 min on 16 vCPUs (Intel Xeon).", "r²SCAN single point with electric field gradients on a coarser k-mesh as a check (16 atoms, 336 k-points, spin-polarised): 2.1 min on 16 vCPUs (Intel Xeon).", "r²SCAN single point (16 atoms, 336 k-points, spin-polarised): 4.0 min on 16 vCPUs (Intel Xeon).", "Together these used 2.4 vCPU-hours."]}}